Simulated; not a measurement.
{"formula": "PbBi2F8", "space_group": "C2/m", "property": "spin–orbit splittings at the band edges", "method": {"name": "r²SCAN with spin–orbit coupling", "program": "dft", "known_error": "In our tests on 11 semiconductors with no atom heavier than tellurium, r²SCAN's split-off energies were typically 5% under the measured ones (in Carrier and Wei, arXiv:cond-mat/0403409), while its gaps are usually too narrow, and its spin splittings have had only one test against measurement (Sakano et al., arXiv:1205.3005)."}, "notes": ["The bands, and so the gap, were made self-consistent with spin–orbit coupling, with no atom moved.", "The crystal has an inversion, which with time reversal keeps every level twofold, so no band's spins are split.", "Coordinates of k are in the reciprocal axes of the conventional cell.", "The remaining notes are on the crystal's structure and ground state.", "Without spin–orbit coupling, the gap in r²SCAN of a compound of Pb, Bi or Po can be far wider than the real one, as it is in PbTe and Bi₂Te₃.", "With spin–orbit coupling a gap in r²SCAN is usually too narrow, so it needn't be nearer the real one than the gap without."], "structure": {"cell": {"a": 7.137, "b": 10.592, "c": 4.339, "beta": 102.54}, "sites": [["Pb", "2a", 0, 0, 0], ["Bi", "4h", 0, 0.3208, 0.5], ["F", "4g", 0, 0.2424, 0], ["F", "4i", 0.3677, 0, 0.1921], ["F", "8j", 0.1862, 0.1357, 0.5754]], "relaxed_in": "r²SCAN", "starting_structure": "a calculated one from the Alexandria database"}, "values": {"r²SCAN_gap_without_the_coupling_eV": 4.88, "r²SCAN_gap_with_the_coupling_eV": 4.04, "valence_top_at": "near k = (0.37, 0, −0.54)", "conduction_bottom_at": "zone-boundary point k = (0.5, 0.5, −0.5)", "valence_spin_splitting_meV": 0, "valence_spin_splitting_coefficient_α_eV_Å": 0, "conduction_spin_splitting_meV": 0, "conduction_spin_splitting_coefficient_α_eV_Å": 0}, "ground_state": {"method": "r²SCAN", "program": "dft", "energy_above_hull_meV_per_atom": 33, "magnetic_order": "none"}, "notes_on_the_results": {"notes": ["Without the coupling, neither edge is a threefold level that lies clear of the other bands, so no split-off energy is given."]}, "run_times": {"this_property": ["r²SCAN+SOC single point with band energies (11 atoms, 72 k-points, with a search for the band edges over many further k-points): 15 s on 16 vCPUs (Intel Xeon)."]}}